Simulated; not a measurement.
{"formula": "U6ON5", "space_group": "C2/m", "property": "magnetic ground state among collinear orders", "method": {"name": "r²SCAN", "program": "dft", "known_error": "On compounds of Ce, Yb and the actinides in our tests, it told rightly whether a magnet has a net moment or is an antiferromagnet in 29 of 41, and gave moments to 30 of 43 that have no magnetic order. Its competing phases and elements may have used any of our builds. Put on one zero, their energies agreed within 0.13 meV per atom in nine of ten, but about one magnetic run in fifty ended in another state."}, "notes": ["The moments are spins alone, and a site's is that within a sphere whose radius is about 0.4 of its atom's shortest bond.", "A label such as U1 counts that element's sites, in the structure's order.", "The values with spin–orbit coupling rest on a further run, with no atom moved and the spins started along c. All the others leave it out. A small change in an actinide's spin doesn't show that the coupling matters little.", "A partly filled 5f shell has several states in r²SCAN, and a calculation can end in one that is up to 0.1 eV per atom above the lowest, with another gap and another ranking of the magnetic orders. In our tests, r²SCAN's volumes for metals with moments on uranium ran from 4% too small to 7% too large. In our tests against measurement, r²SCAN bound U₂N₃ too strongly, by 0.12 to 0.15 eV per atom, though it had UN's formation energy right.", "The moments on uranium are the spins alone, without the orbital moment, which opposes the spin and is usually as large or larger. The real moments on uranium, and their order, may be quite different, and in many such metals they vanish.", "The fillings of the 5f orbitals in these states weren't compared, so some of the difference between them may not be a coupling of the spins.", "DFT can miss strong correlation in the 5f bands of uranium, so the real states at the Fermi level may be quite different.", "r²SCAN can give a metal moments that are too large, or that the real one lacks, and can choose the wrong order."], "caution": "Some of these results are doubtful; see the notes after them.", "values": {"magnetic_order": "antiferromagnetic", "kind_of_order_is_decided_in_this_method": true, "net_moment_μB_per_formula_unit": 0.0, "site_moments_μB": {"U1": [1.59, -1.59], "U2": [1.57, -1.57]}, "with_spin_orbit": {"sizes_of_spin_moments_μB": {"U": 1.43}}, "without_it_on_the_same_k_points": {"sizes_of_spin_moments_μB": {"U": 1.57}}, "list_of_orders": [{"order": "the ground state's order (spins opposed in none of the U1–U2 pairs at 3.38 Å, all at 3.53 Å, all of the U2–U2 pairs at 3.54 Å, all of the U1–U1 pairs at 4.88 Å, all of the U1–U2 pairs at 4.89 Å and all of the U2–U2 pairs at 4.91 Å)", "energy_meV_per_magnetic_atom": -50}, {"order": "spins opposed in none of the U1–U2 pairs at 3.38 Å, none at 3.53 Å, 1/3 of the U2–U2 pairs at 3.54 Å, none of the U1–U1 pairs at 4.88 Å, none of the U1–U2 pairs at 4.89 Å and 1/3 of the U2–U2 pairs at 4.91 Å", "energy_meV_per_magnetic_atom": -29}, {"order": "parallel spins", "energy_meV_per_magnetic_atom": 0}]}, "structure": {"cell": {"a": 5.873, "b": 10.164, "c": 6.232, "beta": 108.25}, "sites": [["U", "4i", 0.251, 0, 0.748], ["U", "8j", 0.2489, 0.3326, 0.7491], ["O", "2a", 0, 0, 0], ["N", "2d", 0, 0.5, 0.5], ["N", "4g", 0, 0.3335, 0], ["N", "4h", 0, 0.1685, 0.5]], "relaxed_in": "r²SCAN", "starting_structure": "a calculated one from the Alexandria database"}, "ground_state": {"method": "r²SCAN", "program": "dft", "energy_above_hull_meV_per_atom": 15}, "notes_on_the_results": {"notes": ["By their coarse meshes of k-points, the list's energies can be several meV off.", "Spins are parallel out to 3.41 Å, and opposed in all of the U1–U2 pairs at 3.53 Å and in all of the U2–U2 pairs at 3.54 Å. The spins form alternating (001) layers, 3.0 Å apart. The pairs that O or N bridges at over 140° are U–N–U at 4.88 Å (180°) and 4.90 Å (179 to 180°), all opposed; and U–O–U at 4.93 Å (180°), all opposed.", "This is the lowest state found from 26 collinear starts. The list's distances and energies, per U, are from rougher runs with fewer k-points, on one structure close to the final one. With the two compared states relaxed and with the full k-points, this state lies 26 meV per U below parallel spins. The list leaves out further states, from +34 up.", "Spin–orbit coupling takes the ground state's density of states at the Fermi level from 0.62 to 0.75 per eV per atom."]}}